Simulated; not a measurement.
{"formula": "CaHBr", "space_group": "P4/nmm", "property": "lattice thermal conductivity", "of": {"temperature_K": 600}, "method": {"name": "the phonons' Boltzmann equation with three-phonon, four-phonon and isotope scattering, and wave-like tunnelling between branches, on forces from r²SCAN+rVV10", "program": "The DFT code, phono3py 4.13 and FourPhonon 1.3, with our own scripts for the force constants", "known_error": "In our test of r²SCAN+rVV10 near 300 K on 14 crystals of layers or chains, and none of molecules, it was typically a factor of 1.4 from the measured value, and mostly too high. None of those was a metal or a magnet, or held hydrogen."}, "notes": ["The conductivity is a mean over directions, for the perfect lattice as it is at 0 K, whether or not that survives to this temperature.", "The force constants were fitted to the forces in 108 randomly displaced supercells, with Born charges found by perturbation theory with r²SCAN.", "Across weak bonds the value is the least sure: in three layered crystals, other random supercells moved it by 11 to 24%, and the ratio of the best direction to the worst by up to 37%.", "The strongest bonds set the cubic forces' share, which says little of a loosely held atom.", "The carriers' medians are weighted by the heat that each mode carries, and that of the free path needn't be the product of the other two. These medians follow whichever modes still carry the heat, so more scattering can raise them.", "The carriers' speed along a direction is only its part that way, and the figures that name no direction are of the mean.", "Branches are counted from the lowest at each wavevector.", "The phonons' mesh has 2,023 wavevectors, and a listed mode's share of the heat is that of all its equivalent wavevectors together. The modes nearest Γ also stand for the longer waves that the mesh misses, so their shares, and those of the lowest frequencies, depend on the mesh.", "Tunnelling between branches is in the conductivity, and is left out of the shares of the heat and of the medians.", "Hydrogen's zero-point motion is large, and its effect on the force constants is left out. In our test, r²SCAN gave LiH 1.5 times its measured conductivity, and NaH 3 times a pressed pellet's.", "Wavevectors q are in the reciprocal axes of the conventional cell.", "The remaining notes are on the crystal's structure and ground state.", "The gap in r²SCAN+rVV10 is typically 20 to 30% too narrow, by our tests."], "caution": "Some of these results are doubtful; see the notes after them.", "structure": {"origin_choice": 2, "cell": {"a": 3.834, "c": 7.868}, "sites": [["Ca", "2c", 0.25, 0.25, 0.1638], ["H", "2a", 0.75, 0.25, 0], ["Br", "2c", 0.25, 0.25, 0.6699]], "relaxed_in": "r²SCAN+rVV10", "starting_structure": "a measured one from the Crystallography Open Database"}, "values": {"conductivity_W_per_m_K": 2.0, "conductivity_by_axis_W_per_m_K": {"a": 2.6, "b": 2.6, "c": 0.88}, "isotopically_pure_conductivity_W_per_m_K": 2.0, "conductivity_in_100_nm_grains_W_per_m_K": 1.7, "conductivity_by_axis_within_one_100_nm_grain_W_per_m_K": {"a": 2.2, "b": 2.2, "c": 0.8}, "frequency_below_which_heat_is_carried_in_100_nm_grains_cm-1": {"50%": 73, "90%": 187}, "percent_of_heat_by_the_lowest_three_branches_in_100_nm_grains": 64, "lattice_thermal_diffusivity_mm2_per_s": 1.1, "isochoric_heat_capacity_MJ_per_m3_K": 1.89, "heat_carriers": {"median_free_path_nm": 7.3, "median_speed_km_per_s": 2.5, "median_lifetime_ps": 2.8, "percent_of_heat_capacity_that_carries_half_the_heat": 2.7}, "heat_carriers_along_the_best_direction": {"median_speed_km_per_s": 2.0, "median_lifetime_ps": 2.8, "percent_of_heat_capacity_that_carries_half_the_heat": 1.6}, "heat_carriers_along_the_worst_direction": {"median_speed_km_per_s": 1.1, "median_lifetime_ps": 2.6, "percent_of_heat_capacity_that_carries_half_the_heat": 2.4}, "frequency_below_which_heat_is_carried_cm-1": {"50%": 63, "90%": 176}, "percent_of_heat_by_frequency_cm-1": {"0 to 25": 10, "25 to 50": 27, "50 to 75": 21, "75 to 100": 17, "100 to 125": 10, "125 to 150": 1, "150 to 175": 3, "175 to 200": 3, "200 to 225": 2, "225 to 250": 2, "over 250": 3}, "percent_of_heat_by_branch": {"1": 25, "2": 20, "3": 25, "4": 3, "5": 8, "6": 5, "7 to 18": 14}, "modes_that_carry_the_most_heat": [{"branch": 3, "at": "q = (1/17, 0, 0)", "equivalent_wavevectors": 4, "frequency_cm-1": 26, "speed_km_per_s": 5.0, "lifetime_ps": 36, "percent_of_heat": 6.0}, {"branch": 2, "at": "q = (1/17, 0, 0)", "equivalent_wavevectors": 4, "frequency_cm-1": 15, "speed_km_per_s": 2.9, "lifetime_ps": 41, "percent_of_heat": 2.3}, {"branch": 3, "at": "q = (1/17, 0, 1/7)", "equivalent_wavevectors": 8, "frequency_cm-1": 33, "speed_km_per_s": 4.5, "lifetime_ps": 8.1, "percent_of_heat": 2.1}, {"branch": 2, "at": "q = (1/17, 1/17, 0)", "equivalent_wavevectors": 4, "frequency_cm-1": 23, "speed_km_per_s": 3.2, "lifetime_ps": 32, "percent_of_heat": 1.9}, {"branch": 3, "at": "q = (1/17, 1/17, 0)", "equivalent_wavevectors": 4, "frequency_cm-1": 35, "speed_km_per_s": 4.7, "lifetime_ps": 9.2, "percent_of_heat": 1.2}, {"branch": 3, "at": "q = (1/17, 1/17, 1/7)", "equivalent_wavevectors": 8, "frequency_cm-1": 41, "speed_km_per_s": 4.3, "lifetime_ps": 5.7, "percent_of_heat": 1.2}, {"branch": 3, "at": "q = (2/17, 0, 0)", "equivalent_wavevectors": 4, "frequency_cm-1": 51, "speed_km_per_s": 4.6, "lifetime_ps": 11, "percent_of_heat": 1.1}, {"branch": 3, "at": "q = (2/17, 0, 1/7)", "equivalent_wavevectors": 8, "frequency_cm-1": 55, "speed_km_per_s": 4.3, "lifetime_ps": 6.1, "percent_of_heat": 1.1}], "heat_capacity_weighted_anharmonic_linewidth_percent_of_frequency": 6.4, "cubic_forces_at_classical_thermal_displacements_percent_of_harmonic": 27, "four_phonon_percent_of_heat_carrying_phonons_scattering": 12, "tunnelling_percent_of_conductivity": 9}, "ground_state": {"method": "r²SCAN+rVV10", "program": "dft", "energy_above_hull_meV_per_atom": 0, "magnetic_order": "none"}, "notes_on_the_results": {"notes": ["The conductivity would be 14% higher without four-phonon scattering, and 4% lower in the relaxation-time approximation.", "Our own correction for the longest sound waves, which phono3py's mesh samples poorly, gives 7% of the conductivity.", "The grains' walls are taken to scatter every phonon. The conductivity in grains includes 0.17 W/(m K) of tunnelling, which was calculated again with the walls' scattering added to the modes' widths. The values by axis within one grain include tunnelling.", "Tunnelling isn't calculated again for the mean values without four-phonon scattering and with one isotope of each element, but is held at 0.18 W/(m K).", "By the fitted force constants, the lowest optical mode at Γ is 85 cm⁻¹, moving the atoms mostly perpendicular to c, with 90% of its kinetic energy on Br; and the lowest mode of the waves that double the cell, at Z, is 41 cm⁻¹, moving the atoms mostly perpendicular to c, with 60% of its kinetic energy on Br and 39% on Ca. A mode can be low because its atoms are heavy, so these shares needn't show which atom is held most loosely.", "At 600 K its phonons are strongly damped. Heat then also shifts their frequencies, which is left out, and can change the value by a third or more.", "A separate calculation of its harmonic spectrum, by frozen waves, found no imaginary mode at its own wavevectors."]}, "run_times": {"this_property": ["Drawing of randomly displaced supercells: 1 s on 4 vCPUs (Intel Xeon).", "r²SCAN+rVV10 single point, 110 runs: from 8 s (18 atoms, 16 k-points) to 16 s (30 atoms, 2×2×2 k-mesh) on 4 vCPUs (AMD EPYC), summing to 21 min.", "r²SCAN+rVV10 single point, 2 runs (30 atoms, 12 k-points): 7 to 8 s each on 16 vCPUs (AMD EPYC).", "r²SCAN DFPT permittivity and Born charges with their ground state (6 atoms, 72 k-points, further k-points of its own for the field's response): 12 s on 4 vCPUs (AMD EPYC).", "phono3py and FourPhonon, phonon Boltzmann transport with three-phonon scattering and randomly sampled four-phonon processes, after a fit of force constants to given forces (6 atoms, 2,023 three-phonon q-points): 9.8 min on 16 vCPUs (AMD EPYC).", "Together these used 4.1 vCPU-hours."]}}